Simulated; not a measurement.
{"formula": "Pb3O2(SO4)", "space_group": "P2_1/m", "property": "spin–orbit splittings at the band edges", "method": {"name": "r²SCAN with spin–orbit coupling", "program": "dft", "known_error": "In our tests on 11 semiconductors with no atom heavier than tellurium, r²SCAN's split-off energies were typically 5% under the measured ones (in Carrier and Wei, arXiv:cond-mat/0403409), while its gaps are usually too narrow, and its spin splittings have had only one test against measurement (Sakano et al., arXiv:1205.3005)."}, "notes": ["The bands, and so the gap, were made self-consistent with spin–orbit coupling, with no atom moved.", "The crystal has an inversion, which with time reversal keeps every level twofold, so no band's spins are split.", "Coordinates of k are in the reciprocal axes of the conventional cell.", "The remaining notes are on the crystal's structure and ground state.", "The gap in r²SCAN+rVV10 is typically 20 to 30% too narrow, by our tests.", "With spin–orbit coupling a gap in r²SCAN+rVV10 is usually too narrow, so it needn't be nearer the real one than the gap without."], "structure": {"cell": {"a": 7.12, "b": 5.747, "c": 7.996, "beta": 101.55}, "sites": [["Pb", "2e", 0.0829, 0.25, 0.373], ["Pb", "2e", 0.225, 0.25, 0.8473], ["Pb", "2e", 0.6035, 0.25, 0.4166], ["S", "2e", 0.6993, 0.25, 0.859], ["O", "2e", 0.8216, 0.25, 0.726], ["O", "2e", 0.8241, 0.25, 0.0294], ["O", "4f", 0.1762, 0.0011, 0.6198], ["O", "4f", 0.4267, 0.5412, 0.1653]], "relaxed_in": "r²SCAN+rVV10", "starting_structure": "a measured one from the Crystallography Open Database"}, "values": {"r²SCAN_gap_without_the_coupling_eV": 3.29, "r²SCAN_gap_with_the_coupling_eV": 3.11, "valence_top_at": "near k = (0, 0.25, 0.5)", "conduction_bottom_at": "near k = (0.29, 0.17, 0.08)", "valence_spin_splitting_meV": 0, "valence_spin_splitting_coefficient_α_eV_Å": 0, "conduction_spin_splitting_meV": 0, "conduction_spin_splitting_coefficient_α_eV_Å": 0}, "ground_state": {"method": "r²SCAN+rVV10", "program": "dft", "energy_above_hull_meV_per_atom": 4, "magnetic_order": "none"}, "notes_on_the_results": {"notes": ["Without the coupling, neither edge is a threefold level that lies clear of the other bands, so no split-off energy is given."]}, "run_times": {"this_property": ["r²SCAN single point (20 atoms, 36 k-points): 12 s on 4 vCPUs (AMD EPYC).", "r²SCAN single point (20 atoms, 120 k-points): 10 s on 16 vCPUs (AMD EPYC).", "r²SCAN single point with band energies, 2 runs (20 atoms, 36 k-points): 10 s (bands at 68 k-points) and 13 s (bands at 92 k-points) on 16 vCPUs (AMD EPYC).", "r²SCAN single point with band energies (20 atoms, 36 k-points, bands at 15 k-points): 14 s on 4 vCPUs (AMD EPYC).", "r²SCAN+SOC single point with band energies (20 atoms, 36 k-points, with a search for the band edges over many further k-points): 26 s on 16 vCPUs (AMD EPYC).", "Together these used 17 vCPU-minutes."]}}